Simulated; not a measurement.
{"property": "XPS core-level shifts at a defect", "host": "silicon", "formula": "Si", "space_group": "Fd-3m", "defect": "Au on a site of Si next to a vacancy of Si", "symbol": "Au_Si–v_Si(-1)", "charge": -1, "series": ["Core-level shifts of Au in silicon", "Core-level shifts of the host's atoms around a guest on a site of Si next to a vacancy of Si in silicon"], "method": "Every value is calculated by DFT, and not measured, in the plane-wave PAW program VASP 6.6.1. The cell has 216 sites, on a lattice from r²SCAN in our DFT code, with one mean-value k-point, a cutoff of 320 eV and the PAW files Au and Si_GW. The start is the lowest state of this charge in an earlier search of many sites, shapes and spins, in r²SCAN and HSE06. Its relaxation is in the meta-GGA r²SCAN, as a closed shell. That state's bonds, charges and core levels are used to choose at most three atoms, within 5.5 Å of the defect. On that structure, r²SCAN, the screened hybrid HSE06 and the GGA PBEsol give each one's binding energy as the difference of two total energies (ΔSCF), without and with a whole core hole. Its electron leaves the cell, the valence electrons relax, and the atoms and the other core electrons are held. The hole has no spin, and there is no spin–orbit coupling. Such an energy holds a constant of the PAW file, so only its shift is given, from a reference in the same supercell. Our own code aligns each cell with the perfect one by its far atoms' core levels, and takes out the potential of a charged defect's images, as Kumagai and Oba's point charges (Phys. Rev. B 89, 195205) in the crystal's calculated static permittivity. The warm-ups start from neutral atoms' density, which in a charged cell draws a harmless warning from VASP's mixer (BRMIX).", "definitions": "A positive shift is to a higher binding energy. It's that between two peaks of one sample, with one Fermi level, in the limit of few defects. A defect that moves the Fermi level also moves all the peaks together, which isn't counted. A charged defect's own potential is counted, with no screening by free carriers or by a nearby defect of the other sign. The initial-state part is from the Kohn–Sham core level in the ground state, and the screening part is the rest, which is negative where the electrons screen the hole better than at the reference. The final state is the one that an SCF with a closed shell reached, and there are no satellites, widths or intensities. Few atoms lie beside a dilute defect, so a shift doesn't show that its peak could be seen. A small v is a vacancy.", "lab_check": "This method missed its lab check, whose mark was a mean miss of 25%. On 36 shifts of a host's atom with one or two known bonds changed, r²SCAN's mean miss was 0.63 eV, or 56% of the measured shifts' mean size (59% in HSE06 and 52% in PBEsol). Of the 34 that were measured at 0.3 eV or more, it gave 33 the right sign and 1 almost no shift, but it gave the smaller shift of Si–H in silicon the wrong sign. All are lines of O, C, Si, Ge or As, so no metal's line was checked, and none was measured at a lone defect in a bulk crystal. They are of the same bond at a surface, at an interface or in a film, where its strain, screening and charge differ. Our shift was too large in 13 of the 14 where our defect was charged (mostly O–H), and too small in 15 of the 22 where it was neutral. On 6 shifts between two forms of a guest, mostly in heavily doped or implanted samples, r²SCAN's mean miss was 2.55 eV (89%), with every sign right. Most of that miss is from two shifts in SiO₂ between forms of opposite charge, which it made about 2.5 times too large.", "known_error": "In our tests in r²SCAN, a cell about twice as large moved 35 shifts at 16 charged defects by a mean 0.02 eV (1.5% of their mean size) and at most 0.08, and 12 shifts at 6 neutral ones by a mean 0.04 eV (6%) and at most 0.15, at a deep defect in silicon. A cutoff of 600 eV with harder PAW files for the light elements moved 20 shifts by a mean 0.01 eV (0.7%). Like atoms' core levels in the perfect cells differ by up to 0.04 eV, and mostly by under 0.01, so a shift of under 0.1 eV means little. Searching 61 defects again, with three times the random moves, found a lower state at 7 of their 183 stable charges (4%).", "notes": ["Of the reference Au_Si(-1): In the search for starts, another spin was too close to this closed shell to tell which is lower.", "With one k-point, atoms that should be alike beside a deep defect in silicon can differ in their places and shifts, and the most shifted of them is the one given. ", "Au's PAW file holds its 5s and 5p shells frozen. It wasn't tested, but in our tests on gas molecules such files made W's and Pt's 4f shifts 31 and 4% larger than all-electron ΔSCF's in PySCF.", "In our tests on a few gas molecules, the frozen core of this PAW file for Si made Si 2p shifts about 10% larger than all-electron ΔSCF's in PySCF with bonds to F or Cl, and about 20% with bonds to O."], "lines": [{"line": "Au 4f", "atom": "Au1", "which": "the defect's own Au", "neighbours_in_r²SCAN": "6 Si at 2.65 to 2.66 Å", "against": "the line of Au_Si(-1) in the same crystal", "note": "With the hole in the reference the far atoms feel only part of the charge that they do of a hole in the perfect crystal (66% in r²SCAN and 55% in PBEsol). So some charge may have fallen towards that hole, or another final state may lie close by, and this shift is less sure.", "shift_eV": {"r²SCAN": 0.53, "HSE06": 0.53, "PBEsol": 0.47}, "agreement_between_methods": "The three methods agree on the sign. They span 0.06 eV, or 12% of their mean size.", "parts_in_r²SCAN_eV": {"initial_state": 0.63, "screening": -0.1}, "alignment_and_images_included_in_r²SCAN_eV": -0.05, "reference_sites_in_r²SCAN": [{"neighbours": "4 Si at 2.38 to 2.39 Å"}]}, {"line": "Si 2p", "atom": "Si3", "which": "the Si whose bonds the defect changes most, or one of several such, which is on or near a site of its own, 2.1 Å from the nearest part of the defect", "neighbours_in_r²SCAN": "3 Si at 2.36 to 2.43 Å and 1 Au at 2.65 Å", "against": "the line of Si in the perfect crystal", "shift_eV": {"r²SCAN": -0.23, "HSE06": -0.2, "PBEsol": -0.19}, "agreement_between_methods": "The three methods agree on the sign. They span 0.04 eV, or 19% of their mean size.", "parts_in_r²SCAN_eV": {"initial_state": 0.03, "screening": -0.26}, "alignment_and_images_included_in_r²SCAN_eV": -0.26, "reference_sites_in_r²SCAN": [{"neighbours": "4 Si at 2.36 Å"}]}, {"line": "Si 2p", "atom": "Si19", "which": "of the Si at and around the defect, the one with the largest initial-state shift, which is on or near a site of its own, 3.8 Å from the nearest part of the defect", "neighbours_in_r²SCAN": "4 Si at 2.34 to 2.36 Å", "against": "the line of Si in the perfect crystal", "shift_eV": {"r²SCAN": -0.4, "HSE06": -0.41, "PBEsol": -0.38}, "agreement_between_methods": "The three methods agree on the sign. They span 0.03 eV, or 8% of their mean size.", "parts_in_r²SCAN_eV": {"initial_state": -0.37, "screening": -0.03}, "alignment_and_images_included_in_r²SCAN_eV": -0.25, "reference_sites_in_r²SCAN": [{"neighbours": "4 Si at 2.36 Å"}]}], "structure_in_r²SCAN": {"shape": "One Au lies between the sites, with 6 Si at 2.65 to 2.66 Å. A 4-fold site of Si is empty, 1.18 Å from the Au. A 4-fold site of Si is empty, 1.18 Å from the Au. The two empty sites are 2.36 Å apart.", "largest_force_eV_per_Å": 0.02, "triplet_above_the_closed_shell_at_this_structure_and_k_point_eV": 1.13, "nearest_and_most_shifted_atoms": {"columns": "atom, x, y and z (Å from the defect's middle), and initial-state shift (eV; Au 4f and Si 2p) from its own site in the perfect crystal, or for one of the defect's own atoms from its reference", "rows": ["Au1 0.000 0.000 0.000 +0.63", "Si2 -0.678 -1.814 1.814 +0.03", "Si3 0.679 1.814 -1.814 +0.03", "Si4 -1.818 1.824 0.679 +0.01", "Si5 -1.818 -0.679 -1.824 +0.01", "Si6 1.819 0.679 1.824 +0.01", "Si7 1.819 -1.824 -0.679 +0.01", "Si8 0.627 -3.265 3.265 -0.13", "Si9 -0.627 3.265 -3.265 -0.13", "Si10 3.270 -0.626 3.270 -0.13", "Si11 -3.269 0.626 -3.269 -0.13", "Si12 -3.269 3.269 -0.626 -0.13", "Si13 3.270 -3.269 0.626 -0.13", "Si14 -2.040 -0.681 3.380 -0.37", "Si15 -2.040 -3.380 0.681 -0.37", "Si16 2.041 3.380 -0.681 -0.37", "Si17 2.041 0.681 -3.380 -0.37", "Si18 -3.382 -2.041 -0.688 -0.37", "Si19 -3.382 0.688 2.041 -0.37", "Si20 3.383 2.041 0.688 -0.37", "Si21 3.383 -0.688 -2.041 -0.37"]}, "references": {"Au_Si(-1)": "One Au lies on a 4-fold site of Si, with 4 Si at 2.38 to 2.39 Å."}, "primitive_cell_Å": ["0.0000 2.7221 -2.7221", "-2.7221 -2.7221 0.0000", "0.0000 2.7221 2.7221"], "supercell_matrix": [[-3, -6, -3], [-3, 0, 3], [-3, 0, -3]], "nearest_image_Å": 16.3}, "run_times": ["r²SCAN relaxation in VASP, with core levels and a triplet's single point, 2 runs (215 to 216 atoms): 964 to 1,019 s each on 16 vCPUs (AMD EPYC).", "r²SCAN relaxation of the perfect cell in VASP, with core levels and Bader charges (216 atoms): 466 s on 16 vCPUs (AMD EPYC).", "r²SCAN single point in VASP, and its Bader charges in critic2 (216 atoms): 447 s on 16 vCPUs (Intel Xeon).", "r²SCAN single points without a core hole and with each, in VASP, from a semilocal warm-up, 3 runs (215 to 216 atoms): 488 to 1,634 s each on 16 vCPUs (AMD EPYC, Intel Xeon).", "HSE06 single point without a core hole, in VASP, from a semilocal warm-up, 3 runs (215 to 216 atoms): 1,251 to 1,736 s each on 16 vCPUs (AMD EPYC).", "HSE06 single point with a core hole, in VASP, from a semilocal warm-up, 5 runs (215 to 216 atoms): 870 to 1,325 s each on 16 vCPUs (AMD EPYC).", "PBEsol single points without a core hole and with each, in VASP, from a semilocal warm-up, 3 runs (215 to 216 atoms): 297 to 919 s each on 16 vCPUs (AMD EPYC, Intel Xeon).", "PBEsol single point without a core hole, in VASP, from a semilocal warm-up (216 atoms): 156 s on 16 vCPUs (AMD EPYC)."]}